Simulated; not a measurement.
{"material": "amorphous SiO₂/largely crystalline HfO₂ with an oxide layer of 75% Mg and 25% Zr", "family": "dipole layers between amorphous silica and largely crystalline hafnia", "design": {"dopant": "Zr", "codopant": "Mg", "share": 75}, "added_cations_1e14_per_cm2": {"Mg": 5.44, "Zr": 1.81}, "method": "Learned potentials made this structure. NEP89 quenched the two films, and PET-MAD relaxed them, and then, with every mass set to 25 u, melted the middle of the stack at 5000 K, held it at 3200 K for 4.5 ps, cooled it to 1400 K in 9 ps and then to 100 K, and relaxed it. r²SCAN at 500 eV (PAW, Γ point, dipole correction) then relaxed it for up to 12 steps, towards 0.12 eV/Å. Atoms tagged 0 stayed where the potentials put them, and those tagged 2 moved as one body. The undoped stacks' and crystalline oxides' values were calculated beforehand in the DFT code, with the same PAW files. A threshold shift is the vacuum step of a blank, which is the same stack with a layer of HfO₂, less this stack's.", "check_against_measurements": "This method missed its check: for six elements, differences between mean shifts were 0.32 V off, where 0.25 was allowed and predicting no change gives 0.44. That supports a large change's direction, and not its size. The other quantities are unchecked. No measured shift was compared for Zr.", "limits": "There is no silicon channel, gate metal or fixed charge, and the layer was put at the interface by hand. The potentials have no explicit long-range electrostatics. PET-MAD's energies favour large dipoles more than r²SCAN's do, so it probably exaggerates differences between layers. The slab's free faces can set its gap. The melt's height is fixed by an assumed volume for each oxide, which the added thickness mostly repeats.", "note": "This is one small glass. Its step scatters from glass to glass by 0.6 to 1.2 V, depending on the layer, so only the mean of many is a prediction. A state's shares are as the DFT code divides it among the atoms, and another division would give other shares.", "zero_of_the_shifts": "The blank only adds HfO₂ to HfO₂, which should shift nothing, yet its vacuum step lies 0.26 ± 0.05 V from that of the stack with no layer, for an unknown cause. So the zero of these shifts is unsure by about that much, and those from the blank were mostly more negative than the measured ones. This layer's mean shift is negative from the blank and positive from the stack with no layer, so the calculation doesn't show which way it moves a threshold.", "threshold_shift_of_all_cells_V": {"mean": -0.155, "standard_error": 0.074, "cells": 128, "mean_from_the_stack_with_no_layer": 0.11}, "r2SCAN": {"vacuum_step_hafnia_less_silica_eV": -1.268, "slab_gap_eV": 4.394, "highest_filled_state_shares": {"O": 0.95, "Si": 0.01, "Hf": 0.03, "Mg": 0.01, "Zr": 0.0}, "lowest_empty_state_shares": {"O": 0.4, "Si": 0.0, "Hf": 0.59, "Mg": 0.0, "Zr": 0.01}, "threshold_shift_V": -0.434, "largest_force_left_eV_per_angstrom": 0.106, "dopants": {"Mg": {"effective_coordination_number": 4.22, "oxygen_bond_angstrom": 2.037, "share_of_its_oxygens_on_Si": 0.53, "share_of_its_oxygens_on_Hf": 0.63}, "Zr": {"effective_coordination_number": 5.55, "oxygen_bond_angstrom": 2.079, "share_of_its_oxygens_on_Si": 0.5, "share_of_its_oxygens_on_Hf": 0.5}}, "Si_O_Si_bridges": 41, "oxygens_on_one_Si": 14, "O_O_bonds": 0}, "structure_from_the_learned_potentials": {"cell_angstrom": [10.5, 10.5, 28.0], "elements": "O O O O O Si Si Si Si O Si Si O O O O O O O O Si Si O O Si Si O O O O Si O O Si Si O O Si O O Si Si Si Si O Si O O O O O O Si Si O O O Si O O O O O Si O O O O O Si O O Hf O Hf Hf Hf Hf O O O O O O O O O O O Hf O O O O O O O O O O O O O O Hf Hf Hf O O O O O Hf Hf Hf O O O O O Hf Hf Hf Hf Hf Hf O Hf O Hf Hf O O O O O Hf Hf O O Hf O O O Mg Mg Zr Zr Mg O O O O Mg O O O Mg O Mg O O", "tags": "011010011110010011100101011000111100001111111011100001110000000000111001221111211121211221222121121212211212212121211212122122221122111121222112111111111111111111", "positions_angstrom": [[1.5, 6.109, 8.422], [1.662, 3.207, 11.284], [3.918, 4.412, 13.583], [9.453, 1.032, 5.095], [1.88, 6.52, 11.824], [4.208, 8.184, 6.1], [9.647, 2.476, 5.89], [0.822, 3.39, 14.431], [1.079, 7.918, 11.449], [4.622, 10.073, 11.054], [7.893, 4.858, 9.265], [3.072, 6.487, 8.288], [7.533, 4.379, 7.791], [0.101, 2.21, 13.618], [8.498, 3.562, 5.476], [2.8, 2.696, 7.414], [2.09, 1.312, 9.625], [0.254, 0.87, 11.504], [3.726, 9.449, 13.542], [9.347, 2.106, 7.453], [7.524, 4.675, 6.204], [3.732, 3.642, 14.984], [7.769, 8.031, 7.533], [4.436, 4.541, 10.934], [6.704, 9.218, 7.563], [0.011, 6.701, 8.785], [6.426, 10.458, 15.279], [3.265, 4.152, 5.329], [8.193, 6.123, 5.82], [9.105, 8.671, 5.293], [1.659, 1.605, 11.147], [7.209, 5.243, 13.776], [8.932, 0.878, 9.598], [7.922, 1.881, 10.407], [9.963, 10.041, 5.606], [0.976, 9.902, 5.087], [5.645, 8.907, 6.378], [2.952, 1.328, 8.278], [6.439, 1.244, 10.236], [10.309, 3.786, 15.618], [5.192, 5.918, 10.533], [3.347, 9.97, 12.057], [9.687, 1.257, 12.672], [6.483, 6.64, 13.372], [1.15, 4.682, 13.535], [2.338, 2.895, 5.857], [8.393, 1.947, 11.95], [3.976, 6.686, 9.687], [6.625, 5.736, 9.767], [3.351, 7.867, 7.453], [0.69, 3.065, 5.725], [9.98, 10.101, 7.228], [4.397, 5.188, 5.968], [5.378, 0.106, 9.73], [6.0, 9.274, 9.035], [5.648, 6.641, 11.939], [5.934, 4.643, 5.764], [2.359, 10.478, 5.702], [3.961, 5.355, 7.536], [3.424, 9.337, 5.28], [2.252, 0.192, 7.334], [2.692, 1.472, 5.107], [4.458, 0.77, 8.542], [8.807, 7.499, 6.426], [10.143, 7.243, 7.29], [4.354, 6.725, 5.353], [0.27, 7.736, 10.026], [9.33, 5.665, 9.269], [7.984, 3.457, 10.054], [9.003, 0.622, 8.01], [7.481, 0.161, 7.58], [8.995, 0.129, 13.579], [3.946, 4.995, 22.485], [5.096, 3.244, 22.909], [7.966, 8.569, 18.786], [5.466, 3.099, 17.296], [0.287, 6.776, 16.938], [0.062, 10.235, 17.525], [10.346, 3.254, 22.913], [1.514, 10.199, 19.258], [1.547, 6.788, 19.268], [1.54, 3.276, 19.244], [2.654, 3.252, 22.86], [1.354, 1.46, 17.398], [5.417, 4.996, 21.096], [4.24, 1.409, 17.2], [7.919, 2.723, 14.756], [5.416, 8.497, 21.093], [10.343, 10.253, 22.908], [5.563, 10.191, 17.278], [7.901, 10.251, 22.859], [7.943, 8.501, 20.902], [5.417, 1.499, 21.09], [6.66, 3.212, 19.194], [2.651, 10.249, 22.856], [5.298, 6.926, 14.5], [1.449, 5.029, 17.298], [2.695, 1.504, 20.901], [4.009, 3.41, 18.706], [2.694, 8.503, 20.896], [9.974, 6.869, 15.172], [5.093, 10.248, 22.906], [5.091, 6.746, 22.908], [2.342, 7.06, 15.204], [4.082, 6.746, 16.039], [1.282, 10.254, 21.383], [2.898, 1.434, 18.706], [7.944, 5.0, 20.904], [10.342, 6.75, 22.909], [6.82, 1.481, 17.209], [7.899, 6.754, 22.859], [9.749, 8.095, 18.002], [6.535, 3.248, 21.384], [8.087, 1.524, 18.811], [1.285, 3.254, 21.385], [4.021, 10.01, 18.742], [7.114, 6.712, 19.247], [7.946, 1.503, 20.902], [6.696, 10.321, 19.222], [7.903, 3.251, 22.86], [2.776, 5.048, 18.774], [3.944, 8.497, 22.482], [9.194, 8.5, 22.487], [7.864, 4.908, 18.705], [6.531, 6.747, 21.384], [9.197, 5.0, 22.488], [2.65, 6.752, 22.852], [3.949, 1.497, 22.484], [1.589, 8.796, 17.014], [8.169, 0.897, 15.418], [6.532, 10.249, 21.383], [0.166, 8.503, 21.097], [6.9, 4.544, 16.935], [9.222, 3.271, 19.004], [5.102, 2.795, 15.142], [6.818, 8.64, 17.241], [9.198, 1.503, 22.488], [2.707, 8.516, 18.766], [0.167, 1.506, 21.097], [2.695, 4.998, 20.899], [1.28, 6.752, 21.38], [3.822, 6.763, 18.092], [9.365, 1.573, 17.106], [0.165, 5.002, 21.095], [9.189, 8.611, 14.117], [6.416, 3.454, 13.838], [2.708, 4.699, 11.978], [0.19, 3.278, 17.618], [2.637, 9.087, 15.218], [4.319, 8.829, 16.183], [2.767, 0.994, 12.173], [9.21, 10.338, 18.998], [7.33, 8.009, 13.553], [5.601, 8.997, 14.348], [9.393, 5.364, 17.489], [2.207, 9.076, 11.308], [9.573, 9.824, 15.853], [8.421, 4.63, 15.453], [2.284, 2.897, 15.036], [0.91, 6.583, 13.839], [3.982, 4.651, 16.293], [0.176, 8.124, 12.777]]}, "structure_after_r2SCAN": {"cell_angstrom": [10.5, 10.5, 28.0], "elements": "O O O O O Si Si Si Si O Si Si O O O O O O O O Si Si O O Si Si O O O O Si O O Si Si O O Si O O Si Si Si Si O Si O O O O O O Si Si O O O Si O O O O O Si O O O O O Si O O Hf O Hf Hf Hf Hf O O O O O O O O O O O Hf O O O O O O O O O O O O O O Hf Hf Hf O O O O O Hf Hf Hf O O O O O Hf Hf Hf Hf Hf Hf O Hf O Hf Hf O O O O O Hf Hf O O Hf O O O Mg Mg Zr Zr Mg O O O O Mg O O O Mg O Mg O O", "tags": "011010011110010011100101011000111100001111111011100001110000000000111001221111211121211221222121121212211212212121211212122122221122111121222112111111111111111111", "positions_angstrom": [[1.5, 6.109, 8.422], [1.514, 3.083, 11.266], [3.732, 4.323, 13.518], [9.453, 1.032, 5.095], [1.751, 6.43, 11.756], [4.208, 8.184, 6.1], [9.647, 2.476, 5.89], [0.637, 3.274, 14.369], [1.011, 7.869, 11.427], [4.586, 10.045, 11.043], [7.869, 4.836, 9.275], [3.072, 6.487, 8.288], [7.533, 4.379, 7.791], [0.006, 1.998, 13.63], [8.498, 3.562, 5.476], [2.8, 2.696, 7.414], [2.068, 1.259, 9.609], [0.19, 0.703, 11.486], [3.608, 9.297, 13.474], [9.347, 2.106, 7.453], [7.524, 4.675, 6.204], [3.539, 3.55, 14.917], [7.769, 8.031, 7.533], [4.293, 4.457, 10.857], [6.704, 9.218, 7.563], [-0.005, 6.682, 8.777], [6.177, 10.329, 15.192], [3.265, 4.152, 5.329], [8.193, 6.123, 5.82], [9.105, 8.671, 5.293], [1.574, 1.484, 11.127], [7.049, 5.07, 13.719], [8.92, 0.861, 9.593], [7.902, 1.857, 10.394], [9.963, 10.041, 5.606], [0.976, 9.902, 5.087], [5.645, 8.907, 6.378], [2.952, 1.328, 8.278], [6.416, 1.225, 10.237], [10.084, 3.654, 15.529], [5.107, 5.824, 10.527], [3.286, 9.88, 12.007], [9.599, 1.096, 12.639], [6.35, 6.49, 13.368], [0.939, 4.548, 13.438], [2.338, 2.895, 5.857], [8.375, 1.902, 11.928], [3.958, 6.67, 9.683], [6.572, 5.656, 9.808], [3.351, 7.867, 7.453], [0.69, 3.065, 5.725], [9.98, 10.101, 7.228], [4.397, 5.188, 5.968], [5.359, 0.086, 9.731], [5.993, 9.264, 9.029], [5.494, 6.512, 11.958], [5.934, 4.643, 5.764], [2.359, 10.478, 5.702], [3.961, 5.355, 7.536], [3.424, 9.337, 5.28], [2.252, 0.192, 7.334], [2.692, 1.472, 5.107], [4.458, 0.77, 8.542], [8.807, 7.499, 6.426], [10.143, 7.243, 7.29], [4.354, 6.725, 5.353], [0.193, 7.727, 10.009], [9.305, 5.648, 9.26], [7.981, 3.429, 10.046], [9.003, 0.622, 8.01], [7.481, 0.161, 7.58], [8.824, -0.019, 13.49], [3.62, 4.843, 22.388], [4.77, 3.092, 22.813], [7.67, 8.41, 18.687], [5.202, 2.948, 17.231], [0.035, 6.618, 16.914], [-0.214, 10.077, 17.446], [10.02, 3.101, 22.817], [1.203, 10.04, 19.164], [1.224, 6.635, 19.152], [1.236, 3.126, 19.152], [2.328, 3.099, 22.764], [1.096, 1.306, 17.297], [5.091, 4.843, 20.999], [3.982, 1.266, 17.126], [7.71, 2.552, 14.666], [5.09, 8.345, 20.997], [10.017, 10.1, 22.812], [5.294, 10.056, 17.197], [7.575, 10.099, 22.762], [7.617, 8.348, 20.805], [5.091, 1.346, 20.994], [6.359, 3.063, 19.103], [2.326, 10.096, 22.76], [5.196, 6.766, 14.52], [1.207, 4.864, 17.199], [2.37, 1.351, 20.805], [3.713, 3.258, 18.621], [2.368, 8.35, 20.8], [9.817, 6.752, 15.114], [4.767, 10.095, 22.81], [4.765, 6.593, 22.812], [2.221, 6.893, 15.084], [3.909, 6.622, 16.001], [0.956, 10.101, 21.287], [2.613, 1.286, 18.611], [7.619, 4.847, 20.807], [10.016, 6.598, 22.813], [6.564, 1.332, 17.114], [7.574, 6.602, 22.763], [9.459, 7.948, 17.928], [6.209, 3.095, 21.287], [7.804, 1.373, 18.724], [0.959, 3.102, 21.289], [3.716, 9.866, 18.646], [6.819, 6.556, 19.146], [7.62, 1.351, 20.806], [6.388, 10.167, 19.124], [7.577, 3.099, 22.764], [2.495, 4.897, 18.688], [3.618, 8.344, 22.385], [8.868, 8.348, 22.39], [7.592, 4.754, 18.618], [6.205, 6.595, 21.288], [8.872, 4.848, 22.391], [2.324, 6.6, 22.756], [3.623, 1.345, 22.388], [1.315, 8.617, 16.915], [7.928, 0.735, 15.335], [6.207, 10.096, 21.287], [-0.16, 8.35, 21.0], [6.668, 4.367, 16.849], [8.932, 3.113, 18.929], [4.879, 2.658, 15.064], [6.547, 8.49, 17.128], [8.872, 1.35, 22.392], [2.415, 8.367, 18.681], [-0.158, 1.354, 21.001], [2.369, 4.845, 20.803], [0.954, 6.599, 21.284], [3.539, 6.626, 18.045], [9.107, 1.424, 17.028], [-0.16, 4.849, 20.998], [9.042, 8.474, 14.067], [6.209, 3.295, 13.763], [2.554, 4.604, 11.904], [-0.098, 3.13, 17.537], [2.415, 8.906, 15.094], [4.071, 8.696, 16.115], [2.692, 0.897, 12.154], [8.908, 10.184, 18.901], [7.2, 7.853, 13.515], [5.434, 8.826, 14.299], [9.15, 5.191, 17.435], [2.166, 8.989, 11.23], [9.306, 9.663, 15.776], [8.19, 4.442, 15.374], [2.091, 2.83, 15.003], [0.746, 6.446, 13.789], [3.796, 4.528, 16.238], [0.131, 8.081, 12.771]]}, "run_times": ["melt and quench of 2 cells with the learned potential PET-MAD, 64 runs (162 atoms): 2,016 to 4,498 s each on 4 vCPUs (AMD EPYC, Intel Xeon).", "r²SCAN relaxation, 128 runs (162 atoms): 100 to 1,011 s each on 16 vCPUs (AMD EPYC, Intel Xeon).", "HSE06 single point, 4 runs (162 atoms): 415 to 846 s each on 16 vCPUs (AMD EPYC, Intel Xeon)."]}